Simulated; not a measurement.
{"step": "MoO2I* → MoO2* + I*", "face": "tetragonal MoSi₂(110)", "about": "Part of a network of reactions for the thermal atomic layer deposition of MoSi2 on itself. The slab was cut from the crystal at rev-vdW-DF2's lattice (a = 3.215, c = 7.867 Å), and is 6.8 Å thick, with its lowest 50% of atoms held and Mo and Si outermost. In rev-vdW-DF2 its surface energy is 8% above that of the lowest face that was tried, (112), at chemical potentials midway between those of the film's equilibria with its two neighbouring solids. In rev-vdW-DF2's tests of this slab with Cl, CO and an adatom, a finer k-mesh than the energies' moved an energy of adsorption by up to 0.005 eV (0.2%), a wider cell (where the site was the same) by 0.007 eV (0.3%), and more held layers by 0.04 eV (2.1%), where the percentages are of those energies' mean size. The film is taken to be this form of the crystal, though it may grow in another, or be amorphous.", "method": "Plane-wave PAW DFT in our DFT code. rev-vdW-DF2 made the structures and vibrations, from starts that learned potentials proposed, and r²SCAN+rVV10, optB88-vdW and RPBE are single points on those structures. optB88-vdW is close kin to rev-vdW-DF2, so their agreement shows little, and RPBE has no dispersion, so it binds large fragments too weakly. A star marks what is adsorbed. Each fragment is alone in its cell on a clean face, where a film that grows is crowded and rough. Energies are electronic, with no zero-point energy unless they say so. The slab is Mo28Si56, with its lowest 42 atoms held, in a cell of 1.25 nm² by 22.5 Å, with a dipole correction. Its k-mesh is 2×2 shifted for structures and 3×3 for energies, which are extrapolated from a Gaussian smearing of 0.2 eV. Each energy had a search for lower electronic states. rev-vdW-DF2's also tested for a magnet, and the other methods have spin only where it found one. Wavenumbers are with the slab held still, so by the reduced mass the stretch of a bond to one of its atoms is too low, by up to about half where that atom is much the lighter. Reactants and products are each at their lowest found, and apart, from runs that aren't among those timed here. Atoms count as bonded within 1.22 times the sum of their covalent radii plus 0.1 Å, and hollows of different stacking aren't told apart.", "search": "The learned potential PET-MAD began 18 scans and 40 guesses with the bonds half made, and refined the lowest, which it also tried at 24 other places. Another learned potential climbed from 32 copies of the lowest tops. DFT tried 2 of the lowest paths, and a lower one may exist. Moves between sites and conformers are taken to be faster than the step. One calculator jumped between all these structures, which is the likely cause of any warning on its trajectory's energy.", "known_errors": ["Against 15 barriers of small molecules on Ru, Rh, Ir and NiAl, derived from measurements (three are those of functionals that match molecular beams, one of them RPBE), the mean absolute error was 0.41 eV (46% of the mean size) in rev-vdW-DF2, 0.50 (55%) in r²SCAN+rVV10, 0.35 (39%) in optB88-vdW and 0.16 (18%) in RPBE. On average rev-vdW-DF2 put the 7 from the gas 0.56 eV (77%) too low, the 5 splittings on the surface 0.29 eV (31%) too low and the 3 recombinations 0.28 eV (22%) too high. In rev-vdW-DF2, 29 differences between them of over 0.2 eV (0.87 on average) were 58% off, and 86% had the right sign. So rev-vdW-DF2 missed our pass mark (0.2 eV and 25%, with differences under 50% off and 85% right in sign). RPBE met it. Trends between faces are barely tested. No measured case had a halogen, a precursor or a large ligand, or was on Mo or a silicide.", "In all 26 whole reactions that were checked against tabulated enthalpies (of metal halides, carbonyls and RuO₄), all four methods put the way from the gaseous precursor to the film too far uphill, by a mean 1.6 to 1.9 eV a molecule (47% to 57% of the mean size). Their spread doesn't show this error, and how it's shared among the steps is unknown.", "A random 162 steps were searched again on PET-MAD alone, about three times as hard and from another seed. In rev-vdW-DF2 its top was over 0.1 eV lower (about 14% of a typical barrier) in 24, and that much higher in 11. Only 10 of the lower ones were converged saddles that lead to the products, and those were at most 0.5 eV lower.", "As a test of the program alone, VASP made r²SCAN+rVV10 single points on the same structures for 1099 steps of smaller fragments without spin. Its barriers differed from our DFT code's by a mean 0.004 eV (0.6% of their mean size), and by at most 0.03."], "outcome": "The top is a saddle that was converged on DFT's forces, with a negative curvature along its mode. DFT relaxations from its two sides gave the structures before and after it. Those could stop at 0.05 eV/Å, so either may be a shelf and no true minimum.", "top_above_the_reactants_eV": {"rev-vdW-DF2": 0.47, "r²SCAN+rVV10": 0.43, "optB88-vdW": 0.48, "RPBE": 0.48, "range": "0.05 eV, 11% of their mean size (0.05 eV without RPBE)"}, "reaction_energy_eV": {"rev-vdW-DF2": 0.19, "r²SCAN+rVV10": 0.17, "optB88-vdW": 0.15, "RPBE": 0.13, "range": "0.06 eV, 38% of their mean size (0.04 eV without RPBE)", "signs": "agree"}, "rates": {"about": "By transition-state theory, at kT/h over the highest in free energy of the top and the two sides, with no tunnelling, diffusion or count of equivalent paths. Where two fragments meet, a constant is per site, and is to be multiplied by both coverages. The adsorbate's atoms vibrate harmonically on a rigid slab, with imaginary modes and those under 50 cm⁻¹ raised to that, which understates the entropy of what is loosely bound.", "°C": [200, 300, 400], "forward": {"rev-vdW-DF2_zero_point_change_to_the_top_eV": 0.0, "rev-vdW-DF2_prefactor_over_the_top_at_300_°C_per_s": "2.2e+12", "log10_rate_constant_per_s": {"rev-vdW-DF2": [7.4, 8.3, 8.9], "r²SCAN+rVV10": [7.8, 8.6, 9.1], "optB88-vdW": [7.2, 8.1, 8.8], "RPBE": [7.2, 8.1, 8.8], "range": [0.6, 0.5, 0.3], "range_without_RPBE": [0.6, 0.5, 0.3]}}, "backward": {"rev-vdW-DF2_zero_point_change_to_the_top_eV": 0.0, "rev-vdW-DF2_prefactor_over_the_top_at_300_°C_per_s": "1.2e+12", "log10_rate_constant_per_s": {"rev-vdW-DF2": [9.2, 9.7, 10.0], "r²SCAN+rVV10": [9.3, 9.8, 10.1], "optB88-vdW": [8.6, 9.2, 9.6], "RPBE": [8.3, 8.9, 9.4], "range": [1.0, 0.9, 0.7], "range_without_RPBE": [0.7, 0.6, 0.5]}}}, "in_rev-vdW-DF2": {"apart": {"MoO2I*": "Mo to 2 Mo and 2 Si; I to 1 Mo; O to 1 Mo (×2)", "MoO2*": "Mo to 2 Mo and 2 Si; O to 1 Mo (×2)", "I*": "I to 1 Mo"}, "along_the_path": {"before": {"eV_against_the_top_on_the_structures_mesh": -0.48, "parting_Mo1–I2_Å": 2.99, "bonded": "Mo to 2 Mo and 2 Si; I to 1 Mo; O to 1 Mo (×2)"}, "top": {"eV_against_the_top_on_the_structures_mesh": 0.0, "parting_Mo1–I2_Å": 5.87, "bonded": "Mo to 2 Mo and 2 Si; I to 1 Mo and 2 Si; O to 1 Mo (×2)"}, "after": {"eV_against_the_top_on_the_structures_mesh": -0.22, "parting_Mo1–I2_Å": 6.2, "bonded": "Mo to 2 Mo and 2 Si; I to 1 Mo; O to 1 Mo (×2)"}}, "at_the_top": {"bonds_to_the_slab_Å": {"Mo1–Si(s)": [2.35, 2.37], "Mo1–Mo(s)": [2.82, 2.84], "I2–Si(s)": [2.82, 2.88], "I2–Mo(s)": [3.1], "O3–Mo(s)": [2.03], "O4–Mo(s)": [2.05]}, "own_bonds_Å": {"Mo1–O3": 1.88, "Mo1–O4": 1.87}, "bader_charge_e": -1.39, "bader_charges_e": {"Mo1": 0.95, "I2": -0.33, "O3": -1.01, "O4": -1.0}, "work_function_eV": {"clean": 4.45, "with_it": 4.66}, "d_band_centre_of_the_bonded_atoms_when_clean_eV": -0.11, "largest_move_of_a_slab_atom_Å": 0.23, "wavenumbers_cm-1": "12 40 82 97 147 166 178 244 348 397 639 674", "structure_Å": "Mo1 0.00 0.00 1.78; I2 -0.95 5.77 2.30; O3 1.70 0.76 2.07; O4 -1.79 -0.46 2.07; Si(s) -0.46 1.48 0.00; Si(s) 0.46 -1.43 -0.03; Mo(s) -2.12 -0.74 0.07; Mo(s) 2.13 0.80 0.08; Si(s) 0.55 5.75 -0.16; Si(s) -2.24 6.25 -0.17; Mo(s) -1.27 3.84 -0.11"}}, "doubts": ["Some of these results are doubtful; see the notes after them."], "notes_on_the_results": {"doubts": ["On a rigid slab the saddle has no imaginary mode, so its lowest one is left out of the rates."]}, "run_times": ["a search for a fragment's poses with the learned potential PET-MAD (88 atoms): 470 s on 16 vCPUs (AMD EPYC).", "a search for a step's saddles with the learned potential PET-MAD (88 atoms): 1,218 s on 16 vCPUs (Intel Xeon).", "rev-vdW-DF2 search for a saddle and its ends in our DFT code, with the learned potential PET-MAD choosing the steps (88 atoms): 579 s on 16 vCPUs (AMD EPYC).", "rev-vdW-DF2 relaxation of a slab in our DFT code (84 atoms): 23 s on 16 vCPUs (AMD EPYC).", "rev-vdW-DF2 single point on a slab in our DFT code, with a search for lower electronic states, 3 runs (84 to 88 atoms): 35 to 545 s each on 16 vCPUs (AMD EPYC, Intel Xeon).", "r²SCAN+rVV10 single point on a slab in our DFT code, with a search for lower electronic states, 2 runs (84 to 88 atoms): 109 to 251 s each on 16 vCPUs (AMD EPYC, Intel Xeon).", "optB88-vdW single point on a slab in our DFT code, with a search for lower electronic states, 2 runs (84 to 88 atoms): 35 to 63 s each on 16 vCPUs (AMD EPYC, Intel Xeon).", "RPBE single point on a slab in our DFT code, with a search for lower electronic states, 2 runs (84 to 88 atoms): 61 to 101 s each on 16 vCPUs (Intel Xeon).", "searches for saddles and their ends with a learned potential, and not DFT (88 atoms): 23 s on one shared H100.", "rev-vdW-DF2 force constants of an adsorbate by finite differences in our DFT code (88 atoms): 817 s on 16 vCPUs (Intel Xeon)."]}